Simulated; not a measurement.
{"formula": "K2AgVSe4", "space_group": "Fddd", "property": "Bader charges", "method": {"name": "r²SCAN+rVV10, with Bader's analysis of the density", "program": "our DFT code", "known_error": "In our tests on over 100 crystals, our DFT code's and VASP's mean charges of an element differed by 0.01 e in the median, and by about 0.3 e at most, in perchlorates, where our DFT code's match a calculation with all the electrons."}, "notes": ["A Bader charge is not an oxidation state: in a salt it's usually smaller, and in an alloy it also counts how the atoms share the space.", "Our own script averages the atoms' charges, and gives any maximum of the density on a bond between two like atoms of a non-metal or metalloid to those atoms.", "The remaining notes are on the crystal's structure and ground state.", "r²SCAN+rVV10 puts Cu's and Ag's filled d levels too high, so such a compound's gap is typically 0.6 to 1.1 eV too narrow, and can close."], "structure": {"origin_choice": 2, "cell": {"a": 5.949, "b": 13.206, "c": 22.789}, "sites": [["K", "16g", 0.125, 0.125, 0.4416], ["Ag", "8a", 0.125, 0.125, 0.125], ["V", "8b", 0.125, 0.125, 0.625], ["Se", "32h", 0.0833, 0.2708, 0.935]], "relaxed_in": "r²SCAN+rVV10", "starting_structure": "a measured one from the Crystallography Open Database"}, "values": {"mean_charges_e": {"K": 0.83, "Ag": 0.23, "V": 1.41, "Se": -0.82}, "mean_basin_volumes_Å3": {"K": 21.8, "Ag": 22.7, "V": 10.6, "Se": 36.7}}, "ground_state": {"method": "r²SCAN+rVV10", "program": "our DFT code", "energy_above_hull_meV_per_atom": 0, "magnetic_order": "none"}, "run_times": {"this_property": ["Our DFT code, r²SCAN+rVV10 single point with Bader charges (16 atoms, 120 k-points): 16 s on 16 vCPUs (AMD EPYC)."]}}